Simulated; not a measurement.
{"formula": "CaP4O11", "space_group": "Cmce", "property": "point defect", "of": {"defect": "Na on Ca's site"}, "method": {"name": "r²SCAN supercell at one k-point, searched from several starting structures in PBEsol, corrected for its size, and set against HSE06's band edges", "program": "VASP 6.6.1, with our DFT code for the band edges and the permittivity, and pydefect 0.10.1 for the correction", "known_error": "Twenty-four acceptors' levels were 0.26 eV from measured ones on average, and mostly too deep; formation energies were 0.5 eV off for Schottky and Frenkel pairs, nearly all in halides, and a like calculation of neutral oxygen vacancies was 0.8 eV off."}, "notes": ["Charges from +1 to −1 were calculated, in a supercell of 128 atoms whose images lie 12.2 Å apart. There, at one mean-value k-point, away from Γ, VASP relaxed nine defect structures with PBEsol, and then, with r²SCAN, the best at each charge that the defect held. A relaxation stops, often at its first step in the second functional, once it is predicted to gain under 4 meV more in the first or 8 meV in the second, and that gain is counted. One that runs out of steps may have up to 50 meV left. The size correction (after Kumagai and Oba) uses a static permittivity of 3.9 to 5.7 by axis.", "Only the nearest neighbours are listed, so longer bonds may be left out.", "The remaining notes are on the crystal's structure and ground state.", "The gap in r²SCAN is typically 20 to 30% too narrow, by our tests."], "caution": "Some of these results are doubtful; see the notes after them.", "values": {"stable_charges": null, "transition_levels": null, "formation_energy_with_fermi_level_at_valence_band_top_eV": null, "formation_energy_with_fermi_level_in_mid_gap_eV": null}, "structure": {"cell": {"a": 12.715, "b": 12.182, "c": 12.708}, "sites": [["Ca", "8f", 0, 0.2335, 0.0281], ["P", "8d", 0.1792, 0, 0], ["P", "8f", 0, 0.094, 0.2876], ["P", "16g", 0.1736, 0.0619, 0.6622], ["O", "8e", 0.25, 0.3905, 0.25], ["O", "8f", 0, 0.1339, 0.3969], ["O", "8f", 0, 0.1667, 0.1958], ["O", "16g", 0.0979, 0.0096, 0.2697], ["O", "16g", 0.1251, 0.1047, 0.9788], ["O", "16g", 0.1266, 0.1502, 0.601], ["O", "16g", 0.2386, 0.0238, 0.403]], "relaxed_in": "r²SCAN", "starting_structure": "a calculated one from the Materials Project"}, "ground_state": {"method": "r²SCAN", "program": "our DFT code", "energy_above_hull_meV_per_atom": 0, "magnetic_order": "none"}, "notes_on_the_results": {"notes": ["The band edges are HSE06's, by our DFT code, 7.4 eV apart. Aligned by the mean electrostatic potential, HSE06's valence-band top lies 0.85 eV below r²SCAN's, and its conduction-band bottom 0.32 eV above r²SCAN's, whose gap is 6.23 eV with the supercell's settings. Unless it is said below, a deep level stays put while those edges move, so its depth changes by that edge's shift.", "The defect's levels aren't settled, since at a charge of +1 and 0 a run didn't finish or didn't settle.", "The study goes on without counting those runs of the defect, so none of the numbers below is settled. As the Fermi level rises through the gap, the defect's charge goes from 0 to −1. (0/−1) lies 2.42 eV above the valence-band top and 4.98 eV below the conduction-band bottom: its hole traps itself on a single O (one with 1 Na and 1 P neighbours). That comes from the closed shell's own orbital, counted from the band edge, which avoids the self-interaction that spreads such a carrier. This level moves with that edge, so HSE06's shift is no part of its depth.", "At a charge of −1, it has 6 O at 2.29 to 2.34 Å, where Ca had 6 O at 2.28 to 2.34 Å. At a charge of 0 the defect has the trapped hole. 76% of its orbital is on one O, with 18% on another O nearby. The first O's bond to P, of 1.45 Å, lengthens by 0.08 Å, and its bond to Na, of 2.29 Å, lengthens by 0.21 Å.", "Formation energy, not settled: −0.37 eV with the Fermi level in mid-gap (0.91 eV at the valence-band top and −4.07 eV at the conduction-band bottom), under the conditions of growth that favour the defect most, with chemical potentials, counted from the elements at 0 K, of −4.07 eV for Na and −8.93 eV for Ca, in equilibrium with O₂ gas at 1000 K and 1 bar, solid P₂O₅ from the Materials Project and solid NaPO₃ from the Materials Project. Where the energy is below zero, the defect would form until it had moved the Fermi level.", "At a charge of 0 the defect can capture an electron from the conduction-band bottom, which frees 4.98 eV. Its luminescence isn't settled, since its levels aren't, so these numbers are only for information. The atoms then move, by 2.7 amu^½ Å in mass-weighted distance, and give 1.54 eV to phonons, so the emission peaks at 3.44 eV. Of that relaxation, 0.35 eV is the correction for the cell's size, mostly for the ions' polarisation beyond it. The motion and its forces are only those within the cell. By the forces that set off that motion, the phonons' mean energy is 96 meV, and so the Huang–Rhys factor is 16. That makes the band 0.91 eV wide at half its height in the cold, and 0.93 eV at 300 K. The two states' parabolas cross 1.9 eV up, which is the classical barrier to capture without light. Any error in HSE06's gap passes into these energies.", "At a charge of +1 at least one starting structure didn't settle, or rearranged the whole cell, and is left out.", "These further numbers aren't settled. A state at a charge of +1 isn't counted, since this method can't put a further, loosely held hole on the same footing as the trapped first one. If it is counted, then by r²SCAN's own states, at +1 and −1, without the trapped one, (+1/−1) lies 1.08 eV above the valence-band top."]}, "run_times": {"this_property": ["Our DFT code, r²SCAN single point (64 atoms, 16 k-points): 17 s on 16 vCPUs (Intel Xeon).", "Our DFT code, HSE06 single point with band energies (64 atoms, 8 k-points, bands at 1 k-point): 4.5 min on 32 vCPUs (Intel Xeon).", "Our DFT code, r²SCAN single point with band energies (64 atoms, 32 k-points, bands at 4 k-points): 11 s on 16 vCPUs (AMD EPYC).", "Our DFT code, r²SCAN DFPT Γ-point phonons, permittivity and Born charges with their ground state (64 atoms, 16 k-points, further k-points of its own for the field's response): 9.6 min on 16 vCPUs (Intel Xeon).", "pydefect, finite-size charge corrections, 13 runs: 2 to 7 s each on 4 vCPUs (AMD EPYC), summing to 39 s.", "Its runs, timed or not, include those on the perfect crystal, and any on an element, but not those behind its hull of competing phases."]}}